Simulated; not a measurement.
{"formula": "Fe2Zn5", "space_group": "P4/mbm", "property": "electric field gradients and quadrupole couplings", "method": {"name": "r²SCAN", "program": "dft", "known_error": "In our tests on 74 crystals, none a known magnet or with a U, 83 quadrupole couplings lay typically 10% from the measured ones, but small ones can be far off, and in four salts with nearly degenerate d orbitals Fe's Mössbauer splittings were mostly 1.6 to 3 times too large."}, "notes": ["The gradients are for atoms at rest. Vzz is the tensor's principal value of largest size. A coupling is the size of eQVzz/h, for the isotope's tabulated quadrupole moment Q (Stone, IAEA, INDC(NDS)-0833, 2021). A site's number counts its element's sites in the structure's order.", "The gradients are those of the magnetic state, whose order, uneven filling of the orbitals or slight distortion can give a site a gradient or an asymmetry that the structure's symmetry forbids. Where it makes a site's atoms differ, the largest is given. An NQR line leaves out the hyperfine field of that order, which would split it.", "The remaining notes are on the crystal's structure and ground state.", "r²SCAN puts the magnetic metals Cr, Fe and Co too low in energy beside many of their compounds, so one that has been made can seem unstable, most of all where that element is among its competing phases.", "r²SCAN can give a metal moments that are too large, or that the real one lacks, and can choose the wrong order."], "caution": "Some of these results are doubtful; see the notes after them.", "values": {"sites": {"Fe": {"Vzz_1e21_V_per_m2": -6.22, "asymmetry": 0.18}, "Zn1": {"Vzz_1e21_V_per_m2": -8.46, "asymmetry": 0.82, "Vzz_axis": "at right angles to c", "isotope": "67Zn", "quadrupole_coupling_size_MHz": 25.0, "highest_NQR_line_MHz": 6.79}, "Zn2": {"Vzz_1e21_V_per_m2": -8.07, "asymmetry": 0.8, "Vzz_axis": "at right angles to c", "isotope": "67Zn", "quadrupole_coupling_size_MHz": 23.8, "highest_NQR_line_MHz": 6.51}}}, "structure": {"cell": {"a": 8.698, "c": 2.565}, "sites": [["Fe", "4g", 0.1848, 0.6848, 0], ["Zn", "2c", 0, 0.5, 0.5], ["Zn", "8j", 0.058, 0.2085, 0.5]], "relaxed_in": "r²SCAN", "starting_structure": "a calculated one from the Alexandria database"}, "ground_state": {"method": "r²SCAN", "program": "dft", "energy_above_hull_meV_per_atom": 50, "magnetic_order": "antiferromagnetic"}, "notes_on_the_results": {"notes": ["At Fe, a coarser mesh of k-points may change the gradient by up to a quarter, or by 0.04 × 10²¹ V/m² where it is small.", "Where the asymmetry is near 1, Vzz's sign and axis say little."]}, "run_times": {"this_property": ["r²SCAN single point with electric field gradients, 2 runs (14 atoms, spin-polarised): 46 s (416 k-points) and 71 s (960 k-points) on 16 vCPUs."]}}